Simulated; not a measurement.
{"formula": "Y2ScVO6", "space_group": "R3", "property": "relaxed structure and formation energy", "method": {"name": "r²SCAN+U (U = 1 eV on V)", "program": "dft", "known_error": "On oxides and halides with a U in our tests, it missed measured formation enthalpies by 0.03 eV per atom and volumes by 1% on average. Its competing phases and elements may have used one too. Put on one zero, their energies agreed within 0.13 meV per atom in nine of ten, but about one magnetic run in fifty ended in another state."}, "notes": ["A learned potential took the relaxation's first steps, and DFT finished it. No distortion of lower symmetry was looked for, except any that an order of spins or orbitals brings, so the crystal may be unstable against one.", "The hull is built from a list of measured and predicted phases of these elements, in the same method. Most of those were relaxed by a learned potential and then loosely by DFT, which in a few left the potential's cell as it was.", "The energies of the metals with a U, and of O₂, F₂ and Cl₂, each have a shift that is fitted to measured formation enthalpies.", "A label such as Y1 counts that element's sites, in the structure's order.", "Our list of phases has no other structure of this formula, so none was compared.", "Its gap is called direct or indirect in the zone of the magnetic cell, which is twice as large as the crystal's primitive cell and folds its bands.", "In our tests on oxides, the gap in r²SCAN with a U missed measured ones by 0.5 eV on average, and was about as often too wide as too narrow.", "r²SCAN+U can choose the wrong magnetic order, or give one to a crystal that really has none."], "caution": "Some of these results are doubtful; see the notes after them.", "structure": {"cell": {"a": 5.496, "c": 14.077}, "sites": [["Y", "3a", 0, 0, 0], ["Y", "3a", 0, 0, 0.4969], ["Sc", "3a", 0, 0, 0.2209], ["V", "3a", 0, 0, 0.7179], ["O", "9b", 0.0639, 0.3464, 0.7876], ["O", "9b", 0.0702, 0.7121, 0.2898]], "relaxed_in": "r²SCAN+U (U = 1 eV on V)", "before_relaxation": {"source": "a calculated one from the Alexandria database", "space_group": "R3", "cell": {"a": 5.547, "c": 14.338}, "sites": [["Y", "3a", 0, 0, 0], ["Y", "3a", 0, 0, 0.4965], ["Sc", "3a", 0, 0, 0.2192], ["V", "3a", 0, 0, 0.7155], ["O", "9b", 0.0623, 0.3481, 0.7855], ["O", "9b", 0.0676, 0.71, 0.2873]]}}, "values": {"formation_energy_eV_per_atom": -3.562, "energy_above_hull_meV_per_atom": 59, "band_gap_eV": 1.56, "gap_is_direct": false, "least_direct_gap_eV": 1.65, "density_g_per_cm3": 5.0, "volume_Å3_per_atom": 12.27, "magnetic_order": "antiferromagnetic", "kind_of_order_is_decided_in_this_method": false, "net_moment_μB_per_formula_unit": 0.0, "dimensions_of_bonding": 3, "is_polar": true, "nearest_neighbours_Å": {"V–O": 2.01, "Sc–O": 2.05, "Y–O": 2.23}, "neighbours": {"Y1": "6 O (3 at 2.24 and 3 at 2.36 Å)", "Y2": "6 O (3 at 2.23 and 3 at 2.38 Å)", "Sc": "6 O (3 at 2.05 and 3 at 2.16 Å) [ScO₆ octahedron, angles 82 to 99°]", "V": "6 O (3 at 2.01 and 3 at 2.07 Å) [VO₆ octahedron, angles 83 to 98°]", "O1": "1 V at 2.01 Å, 1 Sc at 2.16 Å and 2 Y at 2.23 and 2.36 Å", "O2": "1 Sc at 2.05 Å, 1 V at 2.07 Å and 2 Y at 2.24 and 2.38 Å"}, "shortest_distances_of_other_pairs_Å": {"Y–Sc": 3.11, "Y–V": 3.11, "Y–Y": 3.92, "Sc–V": 3.92}, "lowest_mixture_of_other_formulas": [{"formula": "YVO3", "space_group": "Pnma", "share_of_atoms": 0.5, "formation_energy_eV_per_atom": -3.285}, {"formula": "Y3ScO6", "space_group": "R-3", "share_of_atoms": 0.333, "formation_energy_eV_per_atom": -3.962, "structure_is_by_analogy": true}, {"formula": "Sc2O3", "space_group": "Ia-3", "share_of_atoms": 0.167, "formation_energy_eV_per_atom": -3.946, "structure_is_from": "the Materials Project"}], "energy_above_that_mixture_meV_per_atom": 59}, "notes_on_the_results": {"notes": ["The lowest orders that were compared lie within 1 meV per magnetic atom of each other, so in this method the crystal would order only below about 10 K, if at all, unless other pairs of spins couple more strongly.", "Through its 6 O, Y1 shares a face with 1 Sc, edges with 3 V, and corners with 6 Y (Y–O–Y 117 to 119°) and 3 Sc. Through its 6 O, Y2 shares a face with 1 V, edges with 3 Sc, and corners with 6 Y (Y–O–Y 117 to 119°) and 3 V. Through its 6 O, Sc shares a face with 1 Y, edges with 3 Y, and corners with 3 Y and 6 V. Through its 6 O, V shares a face with 1 Y, edges with 3 Y, and corners with 3 Y and 6 Sc.", "The formation energy is relative to hcp Y (ferromagnetic in r²SCAN, unlike the real metal; the moments lower that metal by about 40 meV per Y atom), hcp Sc (ferromagnetic in r²SCAN, unlike the real metal; the moments lower that metal by about 40 meV per Sc atom), V's fitted energy and O₂'s fitted energy.", "The magnetic order is undecided, since the lowest states are too close to rank with confidence.", "The gap depends on the order: in r²SCAN+U and on the same k-points, another state, with a net moment of 2.0 μB per formula unit, has a gap that is 0.07 eV narrower.", "Occupations of the d shells' natural orbitals, out of 1 for each spin, with U = 1 eV on V: V, majority 0.98 × 2, 0.24 × 2, 0.13 and minority 0.21 × 2, 0.10, 0.08 × 2.", "The electrons with a U may settle in several states, and this is the lowest that a search found in this cell."]}, "run_times": {"relaxation_and_ground_state": ["The learned potential PET-OMat, first guess at the structure, which DFT may not use (10 atoms): 13 s on 4 vCPUs (AMD EPYC).", "r²SCAN+U single point (10 atoms, 98 k-points, spin-polarised): 24 s on 4 vCPUs (AMD EPYC).", "r²SCAN+U search for the lowest filling of the orbitals, 2 runs (spin-polarised, light settings): 14 s (20 atoms, 12 k-points) and 31 s (10 atoms, 25 k-points) on 4 vCPUs (AMD EPYC).", "r²SCAN+U single point, 9 runs: from 10 s (10 atoms, 98 k-points, light settings) to 36 s (10 atoms, 7×7×7 k-mesh, spin-polarised) on 4 vCPUs (AMD EPYC), summing to 3.1 min.", "r²SCAN+U single point, 4 runs (spin-polarised): from 16 s (10 atoms, 400 k-points) to 69 s (20 atoms, 200 k-points) on 16 vCPUs (AMD EPYC), summing to 2.1 min.", "r²SCAN+U relaxation (10 atoms, 98 k-points, spin-polarised, 6 steps): 13 s on 16 vCPUs (AMD EPYC).", "r²SCAN+U single point with band energies, 2 runs (20 atoms, 200 k-points, spin-polarised): 60 s (bands at 29 k-points) and 79 s (bands at 133 k-points) on 16 vCPUs (AMD EPYC).", "Together these used 92 vCPU-minutes."]}}